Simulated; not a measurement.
{"formula": "Cu3SnS4", "space_group": "I-42m", "property": "relaxed structure and formation energy", "method": {"name": "r²SCAN", "program": "dft", "known_error": "On compounds other than oxides and halides in our tests, it missed measured formation enthalpies by 0.06 eV per atom and volumes by 1.6% on average. Its competing phases and elements may have used any of our builds. Put on one zero, their energies agreed within 0.13 meV per atom in nine of ten, but about one magnetic run in fifty ended in another state."}, "notes": ["A learned potential took the relaxation's first steps, and DFT finished it. No distortion of lower symmetry was looked for, except any that an order of spins or orbitals brings, so the crystal may be unstable against one.", "The values with spin–orbit coupling rest on a further run, with no atom moved. All the others leave it out.", "The hull is built from a list of measured and predicted phases of these elements, in the same method. Most of those were relaxed by a learned potential and then loosely by DFT, which in a few left the potential's cell as it was.", "In our tests the cohesive energies of 22 transition metals missed by 0.4 eV per atom on average, and a compound carries its elements' errors in proportion.", "The states at the Fermi level are averaged over about 0.1 eV.", "A label such as Cu1 counts that element's sites, in the structure's order.", "The formation energy is relative to fcc Cu, grey Sn and orthorhombic S₈."], "values": {"formation_energy_eV_per_atom": -0.435, "energy_above_hull_meV_per_atom": 0, "cohesive_energy_eV_per_atom": 3.78, "band_gap_eV": 0.0, "states_at_fermi_level_per_eV_per_atom": 0.48, "unenhanced_sommerfeld_coefficient_mJ_per_K2_per_mol_of_atoms": 1.14, "density_g_per_cm3": 4.73, "volume_Å3_per_atom": 19.19, "magnetic_order": "none", "formation_energy_with_spin_orbit_eV_per_atom": -0.434, "band_gap_with_spin_orbit_eV": 0.0, "states_at_fermi_level_with_spin_orbit_per_eV_per_atom": 0.49, "dimensions_of_bonding": 3, "is_polar": false, "nearest_neighbours_Å": {"Cu–S": 2.28, "Sn–S": 2.44}, "neighbours": {"Cu1": "4 S at 2.28 Å [CuS₄ tetrahedron, angles 103 to 113°]", "Cu2": "4 S at 2.28 Å [CuS₄ tetrahedron]", "Sn": "4 S at 2.44 Å [SnS₄ tetrahedron]", "S": "3 Cu at 2.28 Å and 1 Sn at 2.44 Å"}, "shortest_distances_of_other_pairs_Å": {"Cu–Cu": 3.78, "Cu–Sn": 3.78}, "lowest_mixture_of_other_formulas": [{"formula": "Cu5Sn2S7", "space_group": "C2", "share_of_atoms": 0.673, "formation_energy_eV_per_atom": -0.436}, {"formula": "Cu14Sn3S16", "space_group": "P-43n", "share_of_atoms": 0.317, "formation_energy_eV_per_atom": -0.391, "structure_is_by_analogy": true}, {"formula": "S", "share_of_atoms": 0.01}], "energy_above_that_mixture_meV_per_atom": -18}, "measured": ["Measured: density 4.56 g/cm³ (kuramite).", "Measured: density 4.56 g/cm³ (kuramite, calculated from cell, X-ray).", "Measured on Cu3SnS4 (tetragonal, I-42m): optical gap 1.35 eV (spray pyrolysis film, optical absorption)."], "structure": {"cell": {"a": 5.341, "c": 10.765}, "sites": [["Cu", "2a", 0, 0, 0], ["Cu", "4d", 0, 0.5, 0.25], ["Sn", "2b", 0, 0, 0.5], ["S", "8i", 0.2367, 0.2367, 0.1315]], "relaxed_in": "r²SCAN", "before_relaxation": {"source": "a calculated one from the Alexandria database", "space_group": "I-42m", "cell": {"a": 5.394, "c": 10.836}, "sites": [["Cu", "2a", 0, 0, 0], ["Cu", "4d", 0, 0.5, 0.25], ["Sn", "2b", 0, 0, 0.5], ["S", "8i", 0.236, 0.236, 0.1319]]}}, "notes_on_the_results": {"notes": ["Through its 4 S, each Cu shares corners with 8 Cu (Cu–S–Cu 112°) and 4 Sn. Through its 4 S, Sn shares corners with 12 Cu.", "Learned potentials relaxed some other structures of this formula and put them higher, and DFT didn't calculate them. The nearest is in space group C2/m, and is estimated to lie about 145 meV per atom higher.", "The relaxed crystal is itself among the listed phases, one from Alexandria.", "No lower state came from starting with parallel or opposed spins."]}, "run_times": {"relaxation_and_ground_state": ["The learned potential PET-MAD, first guess at the structure, which DFT may not use (8 atoms): 11 s on 4 vCPUs (AMD EPYC).", "r²SCAN single point, 9 runs (8 atoms): from 8 s (200 k-points, light settings) to 19 s (200 k-points, spin-polarised, light settings) on 4 vCPUs (AMD EPYC), summing to 2.1 min.", "r²SCAN single point, 3 runs (16 atoms, spin-polarised, light settings): from 12 s (100 k-points) to 15 s (128 k-points) on 16 vCPUs (AMD EPYC), summing to 39 s.", "r²SCAN relaxation (8 atoms, 245 k-points, 5 steps): 16 s on 4 vCPUs (AMD EPYC).", "r²SCAN single point with band energies (8 atoms, 288 k-points, bands at 153 k-points): 28 s on 4 vCPUs (AMD EPYC).", "r²SCAN single point with density of states (8 atoms, 147 k-points, 1,176-point k-mesh for the density of states): 19 s on 4 vCPUs (AMD EPYC).", "r²SCAN+SOC single point with density of states (8 atoms, 147 k-points, 1,176-point k-mesh for the density of states): 21 s on 16 vCPUs (AMD EPYC).", "Together these used 29 vCPU-minutes."]}}